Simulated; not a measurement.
{"formula": "RbCaBrCl2", "space_group": "P4/mmm", "property": "refractive index and optical absorption", "method": {"name": "r²SCAN+rVV10 by independent particles, moved to HSE06's gap, without excitons, local fields, phonons or spin–orbit coupling", "program": "dft", "known_error": "In our tests on 54 crystals with direct gaps over 1.2 eV, it missed the refractive index measured below the gap by 3% on average, while Abbe numbers were about a quarter too high, and absorption near the edge was often only half the measured."}, "notes": ["The onsets rest on HSE06's gap, which is too narrow in such halides, and leave out excitons, which lower a real edge and so take back part of that error. In our tests on five, that gap lay from 1.5 eV under the measured edge of absorption to 0.3 above it.", "The remaining notes are on the crystal's structure and ground state.", "The gap of a halide in r²SCAN+rVV10 is typically 25 to 35% too narrow, by our tests."], "caution": "Some of these results are doubtful; see the notes after them.", "values": {"refractive_index_at_long_wavelengths": 1.65, "electronic_permittivity": 2.73, "refractive_index_at_589_nm": 1.68, "refractive_index_at_589_nm_by_polarisation": {"across c": 1.67, "along c": 1.68}, "birefringence_at_long_wavelengths": 0.012, "birefringence_at_589_nm": 0.014, "abbe_number": 41, "onset_of_direct_absorption_at_1_per_μm_eV": 6.24, "onset_above_band_gap_eV": 0.31, "onset_of_direct_absorption_at_10_per_μm_eV": 6.78, "direct_absorption_at_589_nm_per_μm": 0, "efficiency_of_an_ideal_solar_cell_0.5_μm_thick_by_direct_absorption_percent": 0.0}, "structure": {"cell": {"a": 5.322, "c": 5.66}, "sites": [["Rb", "1a", 0, 0, 0], ["Ca", "1d", 0.5, 0.5, 0.5], ["Br", "1c", 0.5, 0.5, 0], ["Cl", "2e", 0, 0.5, 0.5]], "relaxed_in": "r²SCAN+rVV10", "starting_structure": "a calculated one from the Alexandria database"}, "ground_state": {"method": "r²SCAN+rVV10", "program": "dft", "energy_above_hull_meV_per_atom": 29, "magnetic_order": "none"}, "notes_on_the_results": {"notes": ["Every transition is moved up by 0.63 eV, which makes the least direct gap 6.17 eV, as in HSE06. The band gap in HSE06 is 5.94 eV, and without phonons nothing is absorbed between the two.", "The transition across r²SCAN+rVV10's least direct gap, at Γ, is allowed: its Kane energy 2|p|²/m is 2.30 eV, as a mean over polarisations (0.00 across c and 6.9 along c). Another strong transition lies only 0.07 eV higher, and isn't counted.", "The polarisations' onsets lie close together: their spread, from where one reaches 1 per μm to where all do, is 0.07 eV.", "Up to 13 eV, the mean ε₂, smoothed by 0.1 eV, has peaks of 4.3 at 8.0 eV, 3.5 at 9.0 eV and 3.8 at 9.7 eV.", "Spin–orbit coupling, which is left out, narrows the band gap by 0.10 eV, and may move the onsets by as much."]}, "run_times": {"this_property": ["HSE06 single point with band energies (5 atoms, 32 k-points, bands at 1 k-point): 8 s on 16 vCPUs (Intel Xeon).", "r²SCAN+rVV10 single point with independent-particle optics (5 atoms, 96 k-points, 48-point k-mesh for the optics, 56 bands, k·p interpolation between the k-points): 16 s on 4 vCPUs (AMD EPYC).", "r²SCAN+rVV10 single point with independent-particle optics (5 atoms, 96 k-points, 1 k-point for the optics, 23 empty bands): 8 s on 4 vCPUs (AMD EPYC).", "Together these used 3.7 vCPU-minutes."]}}